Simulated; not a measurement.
{"formula": "C8H17NO8", "space_group": "P-1", "property": "relaxed structure and formation energy", "method": {"name": "r²SCAN+rVV10", "program": "dft", "known_error": "On molecular and organic crystals with hydrogen in our tests, none with a Hubbard U, it put 14 formation energies 0.1 eV per atom below their measured enthalpies, and made volumes 5% too small, on average. Its competing phases and elements may have used any of our builds. Put on one zero, their energies agreed within 0.13 meV per atom in nine of ten, but about one magnetic run in fifty ended in another state."}, "notes": ["The hull is built from a list of measured and predicted phases of these elements, in the same method. Most of those were relaxed by a learned potential and then loosely by DFT, which in a few left the potential's cell as it was.", "The formation energy leaves out zero-point energy, which matters with so much hydrogen, and in our tests those of compounds rich in N–H bonds lay 0.06 to 0.19 eV per atom below their measured enthalpies.", "The cohesive energy is relative to free atoms, and not to free molecules.", "An organic compound can lie far above the hull and still keep, since its bonds change only over high barriers.", "The groups are judged by their atoms' distances, and leave out bonds to metals.", "A label such as C1 counts that element's sites, in the structure's order.", "The formation energy is relative to graphite, H₂ molecules, O₂ molecules and N₂ molecules.", "Our list of phases has no other structure of this formula, so none was compared.", "In a crystal of molecules, the gap in r²SCAN+rVV10 was typically 35 to 45% narrower than by G₀W₀ in our tests."], "structure": {"cell": {"a": 7.583, "b": 8.039, "c": 9.995, "alpha": 98.72, "beta": 106.97, "gamma": 105.23}, "sites": [["C", "2i", 0.0705, 0.171, 0.3892], ["C", "2i", 0.087, 0.7856, 0.5579], ["C", "2i", 0.2269, 0.3467, 0.4069], ["C", "2i", 0.2794, 0.8155, 0.2093], ["C", "2i", 0.2865, 0.5623, 0.0388], ["C", "2i", 0.3109, 0.9264, 0.1037], ["C", "2i", 0.3147, 0.6845, 0.9406], ["C", "2i", 0.3954, 0.3121, 0.3678], ["H", "2i", 0.077, 0.8745, 0.8174], ["H", "2i", 0.1099, 0.5368, 0.3725], ["H", "2i", 0.1388, 0.0959, 0.4591], ["H", "2i", 0.1242, 0.7568, 0.1895], ["H", "2i", 0.1329, 0.4883, 0.0122], ["H", "2i", 0.1677, 0.2935, 0.7004], ["H", "2i", 0.1784, 0.1379, 0.772], ["H", "2i", 0.2399, 0.0274, 0.1097], ["H", "2i", 0.2483, 0.6112, 0.8278], ["H", "2i", 0.2835, 0.4181, 0.521], ["H", "2i", 0.3223, 0.5814, 0.2525], ["H", "2i", 0.351, 0.8944, 0.3206], ["H", "2i", 0.3638, 0.4668, 0.0324], ["H", "2i", 0.4065, 0.8017, 0.5852], ["H", "2i", 0.4673, 0.9915, 0.1284], ["H", "2i", 0.4705, 0.7493, 0.9628], ["H", "2i", 0.5142, 0.7149, 0.2238], ["O", "2i", 0.0028, 0.9336, 0.7539], ["O", "2i", 0.026, 0.6852, 0.4325], ["O", "2i", 0.1473, 0.4469, 0.3168], ["O", "2i", 0.2247, 0.8172, 0.9595], ["O", "2i", 0.2563, 0.2581, 0.7753], ["O", "2i", 0.2609, 0.8503, 0.6407], ["O", "2i", 0.4457, 0.367, 0.2732], ["O", "2i", 0.4818, 0.2211, 0.4486], ["N", "2i", 0.3615, 0.6681, 0.1913]], "relaxed_in": "r²SCAN+rVV10", "before_relaxation": {"source": "a measured one from the Crystallography Open Database", "space_group": "P-1", "cell": {"a": 7.615, "b": 8.2, "c": 10.111, "alpha": 98.68, "beta": 106.42, "gamma": 105.16}, "sites": [["C", "2i", 0.0694, 0.1755, 0.3871], ["C", "2i", 0.0879, 0.7827, 0.5601], ["C", "2i", 0.2255, 0.3466, 0.4057], ["C", "2i", 0.2834, 0.8111, 0.2108], ["C", "2i", 0.287, 0.5651, 0.0393], ["C", "2i", 0.3135, 0.9212, 0.1077], ["C", "2i", 0.3161, 0.6863, 0.944], ["C", "2i", 0.3925, 0.3129, 0.364], ["H", "2i", 0.0625, 0.8754, 0.8083], ["H", "2i", 0.1147, 0.5202, 0.3671], ["H", "2i", 0.1302, 0.1076, 0.4497], ["H", "2i", 0.1436, 0.7633, 0.1953], ["H", "2i", 0.1476, 0.5015, 0.0131], ["H", "2i", 0.17, 0.284, 0.7115], ["H", "2i", 0.187, 0.151, 0.773], ["H", "2i", 0.2553, 0.0149, 0.119], ["H", "2i", 0.2589, 0.6192, 0.8435], ["H", "2i", 0.2756, 0.4127, 0.5075], ["H", "2i", 0.334, 0.592, 0.246], ["H", "2i", 0.3487, 0.8833, 0.3094], ["H", "2i", 0.3544, 0.4787, 0.0271], ["H", "2i", 0.4329, 0.7943, 0.5852], ["H", "2i", 0.4537, 0.9763, 0.1284], ["H", "2i", 0.4561, 0.7423, 0.9648], ["H", "2i", 0.4965, 0.7102, 0.2174], ["O", "2i", 0.0015, 0.9256, 0.7545], ["O", "2i", 0.0297, 0.6895, 0.4354], ["O", "2i", 0.1485, 0.449, 0.3192], ["O", "2i", 0.2273, 0.8172, 0.9653], ["O", "2i", 0.2496, 0.253, 0.7743], ["O", "2i", 0.2584, 0.8422, 0.6423], ["O", "2i", 0.4445, 0.3715, 0.2736], ["O", "2i", 0.4747, 0.2195, 0.4399], ["N", "2i", 0.364, 0.6655, 0.1896]]}}, "values": {"formation_energy_eV_per_atom": -0.619, "energy_above_hull_meV_per_atom": 160, "cohesive_energy_eV_per_atom": 4.41, "band_gap_eV": 4.84, "gap_is_direct": false, "least_direct_gap_eV": 4.94, "density_g_per_cm3": 1.56, "volume_Å3_per_atom": 8.01, "magnetic_order": "none", "covalent_groups_of_non_metals_per_formula_unit": {"C4H5O6": 1, "C4H10NO": 1, "H2O": 1}, "dimensions_of_bonding": 0, "is_polar": false, "nearest_neighbours_Å": {"H–O": 0.98, "H–N": 1.04, "C–H": 1.09, "C–O": 1.22}, "neighbours": {"C1 and C3": "1 H at 1.10 Å, 1 O at 1.41 Å and 2 C at 1.52 to 1.54 Å", "C2 and C8": "2 O at 1.22 to 1.32 Å (124 to 126° apart) and 1 C at 1.52 to 1.54 Å", "C4 and C5": "2 H at 1.09 Å (108 to 109° apart), 1 N at 1.49 Å and 1 C at 1.51 Å (N–C–C 109 to 110°)", "C6 and C7": "2 H at 1.09 to 1.10 Å (108 to 109° apart), 1 O at 1.43 Å and 1 C at 1.51 Å (O–C–C 110 to 111°)", "H1, H2 and H6": "1 O at 0.98 to 0.99 Å, facing 1 O at 1.61 to 1.74 Å (O–H···O 166 to 169°)", "H3, H4, H5, H8, H9, H10, H12, H13, H15 and H16": "1 C at 1.09 to 1.10 Å", "H7": "1 O at 0.98 Å, facing 1 O at 1.77 Å (O–H···O 170°)", "H11": "1 N at 1.04 Å, facing 1 O at 1.82 Å (N–H···O 153°)", "H14": "1 O at 1.05 Å, facing 1 O at 1.48 Å (O–H···O 175°)", "H17": "1 N at 1.05 Å, facing 1 O at 1.69 Å (N–H···O 161°)", "O1, O3 and O8": "1 H at 0.98 to 1.05 Å and 1 C at 1.32 to 1.41 Å", "O2, O6 and O7": "1 C at 1.22 to 1.26 Å", "O4": "2 C at 1.43 Å (111° apart)", "O5": "2 H at 0.98 Å (103° apart)", "N": "2 H at 1.04 and 1.05 Å (109° apart) and 2 C at 1.49 Å (C–N–C 112°)"}, "lowest_mixture_of_other_formulas": [{"formula": "H2O", "space_group": "R-3", "share_of_atoms": 0.529, "formation_energy_eV_per_atom": -1.067, "structure_is_from": "the Materials Project"}, {"formula": "(NH4)2CO3·H2O", "space_group": "Pnma", "share_of_atoms": 0.25, "formation_energy_eV_per_atom": -0.855, "structure_is_from": "OQMD"}, {"formula": "C", "share_of_atoms": 0.221}], "energy_above_that_mixture_meV_per_atom": 160}, "measured": ["Measured at 120 K: a = 7.615 Å, b = 8.200 Å, c = 10.111 Å, α = 98.68°, β = 106.42° and γ = 105.16° (Crystal Structure Report Archive 455, 2008; COD 1520246). The relaxed volume is 3.9% smaller. In the measured cell, the relaxed fractional coordinates put every atom but H within 0.09 Å of its measured place, and every H within 0.23 Å. A measured place of H is often rough, above all where it was found with X-rays, which hardly see H and put it too near the atom that it is bonded to."], "notes_on_the_results": {"notes": ["DFT reaches this structure both by itself and after a learned potential has taken the relaxation's first steps. No distortion of lower symmetry was looked for, except any that an order of spins or orbitals brings, so the crystal may be unstable against one.", "The strongest bonds, judged by their lengths, form separate C₄H₁₀ON, C₄H₅O₆ and H₂O groups, and the shortest contact between those is H–O at 1.48 Å. That joins two of one kind of part, and not parts of different kinds. Between atoms other than H it is O–O at 2.53 Å.", "No moments survive from a start with parallel spins.", "The band gap is indirect, from a point near k = (0.43, −0.04, 0.28) to Γ. The least direct gap lies at a point near k = (0.34, −0.02, 0.27). Here k is in the reciprocal axes of the conventional cell."]}, "run_times": {"relaxation_and_ground_state": ["The learned potential PET-MAD, first guess at the structure, which DFT may not use (68 atoms): 41 s on 4 vCPUs (AMD EPYC).", "r²SCAN+rVV10 single point, 2 runs (68 atoms, 18 k-points, spin-polarised): 9 s each on 16 vCPUs (AMD EPYC).", "r²SCAN+rVV10 relaxation, 4 runs (68 atoms): from 13 s (12 k-points, 3 steps) to 69 s (80 k-points, 2 steps) on 16 vCPUs, summing to 2.0 min.", "r²SCAN+rVV10 single point with band energies, 2 runs (68 atoms, 18 k-points): 10 s (bands at 30 k-points) and 22 s (bands at 107 k-points) on 16 vCPUs (AMD EPYC).", "Together these used 49 vCPU-minutes."]}}